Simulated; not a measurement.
{"formula": "BiScO4", "space_group": "Cmmm", "property": "self-trapping of a carrier as a small polaron", "of": {"carrier": "electron"}, "method": {"name": "r²SCAN supercell at one k-point, searched from several distortions in PBEsol, with the carrier's self-interaction avoided by taking its energy from an orbital of the distorted, neutral cell and its forces from a run with a twentieth of it, and corrected for the cell's size", "program": "VASP 6.6.1, with our DFT code for the permittivities, and pydefect 0.10.1 for the correction", "known_error": "In 34 cases in oxides and halides, of which only three were free holes, it agreed with measurement on whether a carrier traps itself."}, "notes": ["A starting distortion around a single atom was calculated for Bi, and for no other element.", "The values leave out spin–orbit coupling."], "values": {"trapping_energy_eV": 0.0}, "structure": {"cell": {"a": 6.735, "b": 6.992, "c": 3.282}, "sites": [["Bi", "2a", 0, 0, 0], ["Sc", "2c", 0.5, 0, 0.5], ["O", "4g", 0.3059, 0, 0], ["O", "4j", 0, 0.1952, 0.5]], "relaxed_in": "r²SCAN", "starting_structure": "a calculated one from the Alexandria database"}, "ground_state": {"method": "r²SCAN", "program": "our DFT code", "energy_above_hull_meV_per_atom": 22, "magnetic_order": "none"}, "notes_on_the_results": {"notes": ["The supercell has 72 atoms, and its images lie 9.7 Å apart. In that cell, at one mean-value k-point, away from Γ, VASP relaxed two starting distortions with PBEsol, in which none bound the electron, and then the likeliest that hadn't stayed localised with r²SCAN. In r²SCAN, at that k-point, the undistorted cell's lowest empty orbital is 57% on O, 31% on Bi and 12% on Sc, counting only what lies within spheres about the atoms, which would miss much of it if it is s-like.", "No self-trapped electron was found. Held on and around one Bi (one with 6 O neighbours), it costs 0.62 eV more than a free electron at the conduction-band bottom, and is on the verge of spreading out. So the trapping energy is given as 0. A large polaron, wider than the cell, isn't ruled out.", "The remaining notes are on the crystal's structure and ground state.", "At its size, the gap in r²SCAN is typically 20 to 40% too narrow, by our tests, and can be under half the real one."]}, "run_times": {"this_property": ["Our DFT code, r²SCAN single point (6 atoms, 128 k-points): 5 s on 4 vCPUs (AMD EPYC).", "Our DFT code, r²SCAN DFPT Γ-point phonons, permittivity and Born charges with their ground state (6 atoms, 512 k-points, further k-points of its own for the field's response): 42 s on 16 vCPUs (AMD EPYC).", "pydefect, finite-size charge corrections, 2 runs: 4 to 7 s each on 4 vCPUs (AMD EPYC)."]}}